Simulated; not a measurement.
{"formula": "Tl2(C2H2O4)(C2O4)", "space_group": "P2_1/c", "property": "dielectric response", "method": {"name": "r²SCAN perturbation theory for the field, and r²SCAN+rVV10 finite displacements for the vibrations, at 0 K", "program": "dft"}, "notes": ["Any group that turns in the real crystal, and would add to the static permittivity, is held here in one orientation.", "The indices and the reflectance, at normal incidence, hold well below the gap and above the vibrations, and the polarisability is by Clausius and Mossotti's relation. A single permittivity is a mean over directions, and the single index and the reflectance follow from the mean electronic permittivity. The principal indices are listed lowest first, and the birefringence is their spread.", "Tensors have x along a and y in the plane of a and b, and a Born tensor is that of the atom at its site's listed position, with a row for each direction of the field. An element's sites are numbered in the structure's order.", "The listed frequencies are harmonic, at Γ and transverse, with each degenerate set given once. Stability away from Γ wasn't calculated.", "The values leave out spin–orbit coupling.", "The remaining notes are on the crystal's structure and ground state.", "The gap in r²SCAN+rVV10 is typically 20 to 30% too narrow, by our tests."], "caution": "Some of these results are doubtful; see the notes after them.", "structure": {"cell": {"a": 10.292, "b": 6.253, "c": 6.119, "beta": 94.35}, "sites": [["Tl", "4e", 0.1979, 0.0443, 0.4504], ["H", "4e", 0.2989, 0.571, 0.4359], ["C", "4e", 0.0567, 0.5493, 0.4406], ["C", "4e", 0.4907, 0.5881, 0.4114], ["O", "4e", 0.0306, 0.6816, 0.2915], ["O", "4e", 0.1697, 0.0157, 0.0063], ["O", "4e", 0.371, 0.65, 0.3614], ["O", "4e", 0.4173, 0.164, 0.1749]], "relaxed_in": "r²SCAN+rVV10", "starting_structure": "a calculated one from the Materials Project"}, "values": {"static_permittivity": 10.1, "electronic_permittivity": 3.27, "ionic_permittivity": 6.84, "refractive_index": 1.81, "principal_refractive_indices": [1.757, 1.767, 1.896], "birefringence": 0.139, "reflectance_below_the_gap": 0.083, "electronic_polarisability_Å3_per_formula_unit": 20.2, "static_permittivity_tensor": [[11.9, 0, -0.28], [0, 8.9, 0], [-0.28, 0, 9.55]], "electronic_permittivity_tensor": [[3.58, 0, 0.07], [0, 3.09, 0], [0.07, 0, 3.13]], "born_charges_e": [{"site": "Tl", "mean": 1.85, "tensor": [[1.69, -0.06, 0.15], [0.03, 1.86, 0.19], [0.09, -0.11, 1.99]]}, {"site": "H", "mean": 1.0, "tensor": [[1.97, 0.58, -0.49], [0.27, 0.53, -0.06], [-0.19, -0.06, 0.49]]}, {"site": "C1", "mean": 1.63, "tensor": [[1.84, -0.68, 0.64], [-0.84, 1.49, -1.0], [0.59, -1.01, 1.58]]}, {"site": "C2", "mean": 1.73, "tensor": [[3.27, -0.06, -0.15], [0.1, 0.96, -0.34], [0.09, -0.34, 0.96]]}, {"site": "O1", "mean": -1.61, "tensor": [[-1.24, 0.23, -0.53], [0.02, -1.75, 0.67], [-0.1, 0.67, -1.85]]}, {"site": "O2", "mean": -1.75, "tensor": [[-2.46, -0.23, -0.15], [-0.69, -1.34, -0.24], [-0.51, -0.23, -1.43]]}, {"site": "O3", "mean": -1.53, "tensor": [[-3.05, 0.24, -0.14], [0.02, -0.79, 0.1], [-0.1, 0.14, -0.75]]}, {"site": "O4", "mean": -1.32, "tensor": [[-2.02, 0.55, 0.66], [0.19, -0.95, -0.26], [0.13, -0.23, -0.98]]}], "infrared_active_frequencies_cm-1": [35, 48, 48, 64, 73, 74, 76, 98, 99, 109, 123, 141, 152, 155, 165, 171, 176, 177, 186, 294, 299, 401, 405, 469, 470, 519, 523, 721, 721, 759, 759, 1048, 1051, 1208, 1209, 1254, 1270, 1346, 1361, 1596, 1605, 1721, 1769, 2632, 2637], "permittivity_that_each_adds": [0.03, 0.08, 0.02, 1.47, 0.92, 0.88, 0.06, 0.71, 0.61, 0.12, 0.0, 0.0, 0.0, 0.24, 0.83, 0.0, 0.02, 0.01, 0.01, 0.01, 0.01, 0.01, 0.03, 0.03, 0.03, 0.03, 0.04, 0.02, 0.0, 0.05, 0.0, 0.01, 0.04, 0.0, 0.23, 0.01, 0.05, 0.0, 0.01, 0.03, 0.05, 0.0, 0.04, 0.01, 0.08], "other_optical_frequencies_cm-1": [34, 38, 40, 42, 55, 56, 80, 89, 112, 117, 123, 126, 128, 157, 157, 194, 219, 226, 433, 439, 496, 498, 563, 563, 606, 613, 817, 821, 857, 860, 863, 864, 891, 893, 1054, 1057, 1240, 1280, 1386, 1413, 1446, 1454, 1602, 1605, 1738, 1741, 2655, 2702], "highest_polar_longitudinal_frequency_cm-1": 2733}, "ground_state": {"method": "r²SCAN+rVV10", "program": "dft", "energy_above_hull_meV_per_atom": 81, "magnetic_order": "none"}, "notes_on_the_results": {"notes": ["Of the 6.84 that the ions add to the mean permittivity, 1.47 comes from the vibration at 64 cm⁻¹ (kinetic energy 52% O, 28% Tl and 19% C), 0.92 from that at 73 cm⁻¹ (58% O, 21% Tl and 20% C) and 0.88 from that at 74 cm⁻¹ (56% O, 23% Tl and 20% C). The polar vibrations' mean frequency, weighted by what each adds and taken over inverse squares, is 85 cm⁻¹.", "The lowest optical vibration's kinetic energy is 91% Tl, and the highest one's 92% H.", "A proton lies in a short hydrogen bond, which harmonic vibrations describe poorly.", "The structure's symmetry forbids piezoelectricity."], "on_the_method": {"known_error": "In our tests against measurements, in r²SCAN, electronic permittivities of main-group and closed-shell compounds were typically 4% too high (65 crystals), and static ones under 20 were 4% off (85, mostly measured at room temperature), but no tested crystal was molecular or hydrogen-bonded."}}, "run_times": {"this_property": ["r²SCAN+rVV10 finite-difference Γ-point phonons with their ground state (32 atoms, 24 k-points): 7.3 min on 16 vCPUs (Intel Xeon).", "r²SCAN DFPT permittivity and Born charges with their ground state (32 atoms, 24 k-points, further k-points of its own for the field's response): 37 s on 16 vCPUs (Intel Xeon).", "Together these used 2.1 vCPU-hours."]}}